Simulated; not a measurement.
{"formula": "Ti3Ru2Zn", "space_group": "P4/mmm", "property": "relaxed structure and formation energy", "method": {"name": "r²SCAN", "program": "dft", "known_error": "On alloys and other crystals with few anions or none in our tests, it missed measured formation enthalpies by 0.05 eV per atom and volumes by 1.5% on average. Its competing phases and elements may have used any of our builds. Put on one zero, their energies agreed within 0.13 meV per atom in nine of ten, but about one magnetic run in fifty ended in another state."}, "notes": ["A learned potential took the relaxation's first steps, and DFT finished it. No distortion of lower symmetry was looked for, except any that an order of spins or orbitals brings, so the crystal may be unstable against one.", "The hull is built from a list of measured and predicted phases of these elements, in the same method. Most of those were relaxed by a learned potential and then loosely by DFT, which in a few left the potential's cell as it was.", "In our tests the cohesive energies of 22 transition metals missed by 0.4 eV per atom on average, and a compound carries its elements' errors in proportion.", "The states at the Fermi level are averaged over about 0.1 eV.", "A label such as Ti1 counts that element's sites, in the structure's order.", "The formation energy is relative to ω-Ti (lower in r²SCAN than its usual form), hcp Ru and hcp Zn.", "Our list of phases has no other structure of this formula, so none was compared."], "values": {"formation_energy_eV_per_atom": -0.628, "energy_above_hull_meV_per_atom": 18, "cohesive_energy_eV_per_atom": 5.31, "band_gap_eV": 0.0, "states_at_fermi_level_per_eV_per_atom": 0.19, "unenhanced_sommerfeld_coefficient_mJ_per_K2_per_mol_of_atoms": 0.46, "density_g_per_cm3": 7.76, "volume_Å3_per_atom": 14.67, "magnetic_order": "none", "dimensions_of_bonding": 3, "is_polar": false, "nearest_neighbours_Å": {"Ti–Ru": 2.64, "Ti–Zn": 2.7}, "neighbours": {"Ti1": "8 Ru at 2.67 Å and 6 Ti (2 at 3.02 and 4 at 3.09 Å)", "Ti2": "4 Ru at 2.64 Å, 4 Zn at 2.70 Å and 6 Ti (1 at 3.02, 4 at 3.09 and 1 at 3.19 Å)", "Ru": "8 Ti (4 at 2.64 and 4 at 2.67 Å), 1 Zn at 3.08 Å and 5 Ru (1 at 3.08 and 4 at 3.09 Å)", "Zn": "8 Ti at 2.70 Å, 2 Ru at 3.08 Å and 4 Zn at 3.09 Å"}, "lowest_mixture_of_other_formulas": [{"formula": "TiRu", "space_group": "Pm-3m", "share_of_atoms": 0.667, "formation_energy_eV_per_atom": -0.839, "structure_is_from": "the Materials Project"}, {"formula": "TiZn", "space_group": "P4/mmm", "share_of_atoms": 0.333, "formation_energy_eV_per_atom": -0.263, "structure_is_by_analogy": true}], "energy_above_that_mixture_meV_per_atom": 18}, "structure": {"cell": {"a": 3.087, "c": 9.237}, "sites": [["Ti", "1a", 0, 0, 0], ["Ti", "2g", 0, 0, 0.3272], ["Ru", "2h", 0.5, 0.5, 0.1669], ["Zn", "1d", 0.5, 0.5, 0.5]], "relaxed_in": "r²SCAN", "before_relaxation": {"source": "a calculated one from the Alexandria database", "space_group": "P4/mmm", "cell": {"a": 3.1, "c": 9.317}, "sites": [["Ti", "1a", 0, 0, 0], ["Ti", "2g", 0, 0, 0.3269], ["Ru", "2h", 0.5, 0.5, 0.1664], ["Zn", "1d", 0.5, 0.5, 0.5]]}}, "notes_on_the_results": {"notes": ["No lower state came from starting with parallel spins.", "Its electrons could fill whole bands, but these overlap the next by at least 0.73 eV."]}, "run_times": {"relaxation_and_ground_state": ["The learned potential PET-MAD, first guess at the structure, which DFT may not use (6 atoms): 13 s on 4 vCPUs (AMD EPYC).", "r²SCAN single point, 5 runs (6 atoms): from 7 s (384 k-points, light settings) to 11 s (384 k-points, spin-polarised, light settings) on 4 vCPUs (AMD EPYC), summing to 46 s.", "r²SCAN relaxation (6 atoms, 432 k-points, 6 steps): 13 s on 4 vCPUs (AMD EPYC).", "r²SCAN relaxation (6 atoms, 972 k-points, 4 steps): 7 s on 16 vCPUs (AMD EPYC).", "r²SCAN single point with band energies (6 atoms, 486 k-points, bands at 234 k-points): 12 s on 4 vCPUs (AMD EPYC).", "Together these used 7.5 vCPU-minutes."]}}